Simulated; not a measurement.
{"defect": "N in place of O", "place": "1.7 Å into the amorphous SiO₂ from interface 1, amorphous HfO₂ under amorphous SiO₂", "stack": "amorphous HfO₂ on amorphous SiO₂", "series": ["N on the O site in a stack of amorphous HfO₂ on amorphous SiO₂, by its depth at interface 1, amorphous HfO₂ under amorphous SiO₂"], "model": "The clean cell has 225 atoms and is 11.0 × 11.0 Å in the plane. It repeats 12 Å of amorphous HfO₂ and 12 Å of amorphous SiO₂, with no vacuum. The periodic stack has 12 Å of amorphous HfO₂ and 12 Å of amorphous SiO₂, with two abrupt interfaces and no hydrogen. Both glasses were melted and quenched together, with walls to keep their cations from mixing, on the learned potential NEP89, and then annealed on the learned potential PET-MAD, while a restraint kept the layers from polarising along the normal. This one was chosen from 12 that r²SCAN relaxed, by their energies, gaps, built-in fields and odd coordinations. r²SCAN aged it by keeping whichever of 441 local disturbances lowered it, and relaxed its atoms and its period at a fixed area. It is one model of many possible local structures.", "method": "Plane-wave PAW DFT in our DFT code, with waves that fade out about a cutoff of 510 eV and end at 561, the one k-point (¼, ¼, ¼) and 0.01 eV of Gaussian smearing. The meta-GGA r²SCAN and the screened hybrid HSE06 each relaxed all the atoms, at a fixed lattice. The learned potential PET-MAD, which knows no charge, relaxed 48 starts near this site and proposed 11 forms. Rough neutral single points, and then the relaxed states' orbitals, suggested which charges could be stable with the Fermi level between about -0.8 and 6.7 eV on HSE06's scale below. No charge past ±4 was tried, nor past ±2 in a cell that differs from the clean one only by an O atom or an added H. This case is an exception, as its search went on to +5. r²SCAN relaxed the likeliest forms, and some that were built by rule, with the charge +5, +3, +1, 0 or −1. In each charge that it held, it also relaxed any new form among the lowest two that another learned potential found from those forms and 32 or more distortions. That search had two rounds, whose starts and forms are counted together, repeats included. The second had more and other distortions, and handed up to twice as many forms to r²SCAN. There were also starts with the guest bonded to nearby O atoms, as nitrite, sulfite or selenite, and with any H of its own as a proton beside it. HSE06 relaxed the lowest of them and further starts, with the charge +5, +1, 0 or −1. Each charge's lowest state was then solved again, in every functional, with a free spin and a search for lower electronic states. A charge counts only if it stays at the defect. Its periodic images are removed by this study's own solution of Komsa and Pasquarello's model, with a Gaussian charge and a fitted dipole between layers of calculated permittivity, lined up at the far atoms. As a check, HSE06 relaxed each state again in a cell of twice the area, without that search. A layer's band edges are calculated apart, in the same functional on a k-mesh, and lined up by the potential at its inner atoms. They are the bulk material's, and lack a thin layer's confinement, though a monolayer's are those of the lone sheet. A crystal's have r²SCAN's shift from spin–orbit coupling, which nothing else has, and a glass's lie in the tails of its bands. No energy has vibrations or temperature.", "known_errors": "Against 10 measured levels of dangling bonds at Si and SiC under SiO₂, HSE06 was 0.58 eV off on average (28% of the gap). That failed our check, as it did no better between like cases than predicting no change. On Si its +1/0 levels were on average 0.31 eV too low (28%), and its 0/−1 levels 0.13 eV too high (12%). On SiC those of a C adatom over a second-layer C, which may not be the measured centre, were 2.01 eV too high (62%). Against 46 measured levels of main-group defects in bulk crystals, placed in the middle of such stacks' channels, HSE06 gave a value for 43, and was 0.13 eV off on average (7% of the gap). That missed our marks, but beat predicting no change between like cases. Against 24 measured levels of transition metals placed likewise, HSE06 was 0.18 eV off on average (13% of the gap). That passed our check. Against 9 measured levels in insulators, which are less surely assigned, HSE06 gave a value for 7, and was 0.54 eV off on average (8% of the insulator's calculated gap), mostly too low. That missed our marks, but beat predicting no change between like cases. Against 36 measured valence offsets at insulators, HSE06 was 0.73 eV off on average (36% of their size), mostly too low. That missed our marks, but beat predicting no change between like cases. HSE06's isotropic hyperfine couplings were a median of 22% from 9 measured ones. That missed our marks, but beat predicting no change between like cases. This stack's HSE06 barrier for holes from amorphous HfO₂ into amorphous SiO₂, as a mean over its interfaces, is 0.37 eV (36%) under the median of 2 laboratories' measurements. A 4×4 k-mesh moved r²SCAN's formation energies of seven defects by up to 0.03 eV (about 1%) in a stack on Si that is 12 Å wide, and a Si vacancy's by 0.18 eV (about 5%) in one of 11 Å. The search for forms had one round unless the method says two, and it can miss a lower one, above all in a glass. After one round, a harder search put some charge over 0.1 eV lower in r²SCAN in 18 of 70 random defects, by 0.55 eV on average (19% of those formation energies) and up to 1.3. After two, a third round did so in 8 of 50 others, by 0.47 eV on average (23% of those formation energies) and up to 1.0. A state with fewer than two unpaired electrons had our DFT code's light search for lower electronic states, and its standard one lowered none of 180 such states. In 139 defects, VASP's r²SCAN levels on the same structures differed by 0.02 eV on average (0.8% of the first layer's HSE06 gap).", "notes": ["A cell of twice the area moves HSE06's energy of charge +1 by -0.44 eV, 0 by -0.50 eV and −1 by -0.49 eV, so the values aren't converged to better than that.", "The defect may have further levels in its own layer's wider gap, since a charge whose orbital lies in the bands of amorphous HfO₂ can't be kept on it here."], "conventions": "Edges, levels and orbitals count from each functional's own valence edge of amorphous HfO₂, where that layer comes nearest to the defect. A formation energy has the Fermi level there, and exchanges atoms with N₂ molecules and O₂ molecules. Atoms keep their numbers in the clean stack. The near atoms' places count from the defect's centre, with z across the layers. Each is at its periodic image nearest that, so a bond may cross the cell's edge. An IAO charge is an atom's charge in our DFT code's intrinsic atomic orbitals. A distortion includes any shift of whole layers against each other, which so small a cell can exaggerate.", "the_site_in_the_clean_stack_in_HSE06": {"atoms": [{"atom": "O44", "bonds_angstrom": ["Si 1.600", "Hf 2.008"], "bond_angles_degrees": [99.6], "iao_charge": -0.86}]}, "band_edges_eV": {"HSE06": {"amorphous HfO₂": {"valence": 0.0, "conduction": 5.55}, "amorphous SiO₂": {"valence": -0.81, "conduction": 6.66}}, "HISS": {"amorphous HfO₂": {"valence": 0.0, "conduction": 6.36}, "amorphous SiO₂": {"valence": -0.92, "conduction": 7.62}}, "TASK": {"amorphous HfO₂": {"valence": 0.0, "conduction": 5.32}, "amorphous SiO₂": {"valence": -0.83, "conduction": 7.67}}, "r²SCAN": {"amorphous HfO₂": {"valence": 0.0, "conduction": 4.44}, "amorphous SiO₂": {"valence": -0.73, "conduction": 5.63}}}, "lowest held charges as the Fermi level rises through the gap of amorphous HfO₂": {"HSE06": ["+1", "−1"], "HISS": ["+1", "−1"], "TASK": ["+1", "−1"], "r²SCAN": ["+1", "−1"]}, "charge_transition_levels": [{"charges": "+1/0", "eV": {"HSE06": 2.09, "HISS": 2.58, "TASK": 1.22, "r²SCAN": 1.07}, "against amorphous HfO₂": {"in the gap": ["HSE06", "HISS", "TASK", "r²SCAN"]}, "in_HSE06": {"both_charges_can_be_the_lowest": false, "mass_weighted_distortion_angstrom_root_u": 21.8, "note": "The two charges differ in their bonds, so the distortion and any relaxation energy include that rebonding, which may have a barrier.", "from the edges of amorphous HfO₂, eV": {"over_valence": 2.09, "under_conduction": 3.46}, "from the edges of amorphous SiO₂, eV": {"over_valence": 2.9, "under_conduction": 4.57}, "eV in a cell of twice the area": 2.03}}, {"charges": "+1/−1", "eV": {"HSE06": 1.84, "HISS": 2.37, "TASK": 1.07, "r²SCAN": 1.0}, "against amorphous HfO₂": {"in the gap": ["HSE06", "HISS", "TASK", "r²SCAN"]}, "in_HSE06": {"both_charges_can_be_the_lowest": true, "mass_weighted_distortion_angstrom_root_u": 22.9, "note": "The two charges differ in their bonds, so the distortion and any relaxation energy include that rebonding, which may have a barrier.", "from the edges of amorphous HfO₂, eV": {"over_valence": 1.84, "under_conduction": 3.71}, "from the edges of amorphous SiO₂, eV": {"over_valence": 2.66, "under_conduction": 4.81}, "eV in a cell of twice the area": 1.82}}, {"charges": "0/−1", "eV": {"HSE06": 1.6, "HISS": 2.16, "TASK": 0.91, "r²SCAN": 0.92}, "against amorphous HfO₂": {"in the gap": ["HSE06", "HISS", "TASK", "r²SCAN"]}, "in_HSE06": {"both_charges_can_be_the_lowest": false, "from the edges of amorphous HfO₂, eV": {"over_valence": 1.6, "under_conduction": 3.96}, "from the edges of amorphous SiO₂, eV": {"over_valence": 2.41, "under_conduction": 5.06}, "at the fixed atoms of charge 0": {"vertical_level_eV": 3.26, "relaxation_energy_eV": 1.66}, "at the fixed atoms of charge −1": {"vertical_level_eV": 0.25, "relaxation_energy_eV": 1.35}, "eV in a cell of twice the area": 1.62}}], "U = E(q+1) + E(q−1) − 2E(q), in eV, by q": {"0": {"HSE06": -0.49, "HISS": -0.42, "TASK": -0.31, "r²SCAN": -0.16}}, "charge_states": [{"charge": "+1", "formation_energy_eV": {"HSE06": 2.78, "HISS": 2.52, "r²SCAN": 3.71}, "in_HSE06": {"net_spin_moment_mu_B": 0, "atoms": [{"atom": "N226", "bonds_angstrom": {"O207": 1.451, "Si136": 1.784, "Si154": 1.823, "Hf36": 2.235}, "bond_angles_degrees": [65.2, 101.1, 103.6, 109.1, 113.7, 139.1], "iao_charge": -0.63}, {"atom": "Hf36", "bonds_angstrom": {"O210": 1.89, "O177": 1.973, "O207": 2.092, "O179": 2.102, "N226": 2.235, "O88": 2.497}, "iao_charge": 1.55, "iao_charge_in_the_clean_stack": 1.56}, {"atom": "O114", "bonds_angstrom": {"Hf25": 2.056, "Hf3": 2.057, "Hf40": 2.128}, "bond_angles_degrees": [98.6, 112.5, 140.2], "iao_charge": -0.76, "iao_charge_in_the_clean_stack": -0.81}, {"atom": "O162", "bonds_angstrom": {"Si154": 1.567, "Hf24": 1.967}, "bond_angles_degrees": [159.4], "iao_charge": -0.85, "iao_charge_in_the_clean_stack": -0.85}, {"atom": "Si136", "bonds_angstrom": {"O173": 1.583, "O48": 1.605, "O88": 1.683, "N226": 1.784}, "bond_angles_degrees": [95.3, 110.1, 110.5, 111.1, 114.1, 114.2], "iao_charge": 1.76, "iao_charge_in_the_clean_stack": 1.79}, {"atom": "O207", "bonds_angstrom": {"N226": 1.451, "Hf36": 2.092, "Hf40": 2.358}, "bond_angles_degrees": [75.8, 137.7, 144.3], "iao_charge": -0.51, "iao_charge_in_the_clean_stack": -0.89}], "new_bonds_angstrom": {"Hf36–O88": 2.5, "Hf36–O179": 2.1, "Hf36–N226": 2.23, "Si136–N226": 1.78, "Si154–N226": 1.82, "O207–N226": 1.45}, "broken_bonds_angstrom": {"Hf36–O114": 3.48, "Hf36–O162": 3.71, "Si136–O207": 2.55}, "largest_move_of_a_host_atom_angstrom": {"within 5 Å": 1.11, "beyond": 0.65}, "included_correction_for_periodic_images_eV": 0.17, "near_atoms_angstrom": {"N226": [0.43, 0.41, -0.1], "O207": [0.5, 1.11, -1.37], "Si154": [1.52, -1.05, 0.0], "Si136": [-0.33, 1.6, 0.99], "Hf36": [-1.25, -0.02, -1.5], "O88": [-1.91, 1.22, 0.56], "O206": [0.82, -2.53, 0.07], "O197": [2.28, -0.79, 1.36], "O173": [-0.05, 1.21, 2.5], "O162": [2.35, -0.9, -1.32], "O210": [-0.88, -1.65, -2.39], "O48": [0.01, 3.13, 0.63], "O110": [-0.08, -1.34, 3.16], "Si144": [0.43, 0.15, 3.63], "O177": [-1.67, 1.11, -3.06], "O179": [-3.33, -0.29, -1.59], "Hf40": [2.11, 2.3, -2.61], "Si151": [2.94, -0.74, 2.82], "O114": [1.02, 1.03, -3.92], "Hf24": [3.87, -1.01, -2.55], "Hf25": [-0.6, 1.97, -4.78], "Hf3": [1.34, -0.41, -5.36]}}, "change of HSE06's formation energy in a cell of twice the area, eV": -0.44, "higher_forms_without_the_electronic_search": {"HSE06": [{"eV_higher": 0.15, "net_spin_moment_mu_B": 0, "new_bonds_angstrom": {"Hf36–N226": 2.22, "Si136–N226": 1.81, "Si154–N226": 1.87, "O207–N226": 1.46}, "broken_bonds_angstrom": {"Si136–O207": 2.58}}], "r²SCAN": [{"eV_higher": 0.14, "net_spin_moment_mu_B": 0, "new_bonds_angstrom": {"Hf36–N226": 2.22, "Si136–N226": 1.81, "Si154–N226": 1.88, "O207–N226": 1.48}, "broken_bonds_angstrom": {"Si136–O207": 2.59}}, {"eV_higher": 0.24, "net_spin_moment_mu_B": 0, "new_bonds_angstrom": {"Hf36–N226": 2.1, "Si154–N226": 1.74, "O207–N226": 1.58}, "broken_bonds_angstrom": {"Hf40–O207": 3.39}}, {"eV_higher": 0.35, "net_spin_moment_mu_B": 0, "new_bonds_angstrom": {"Hf36–O88": 2.55, "Hf36–O179": 2.06, "Hf36–N226": 2.06, "Si154–N226": 1.72, "O207–N226": 1.55}, "broken_bonds_angstrom": {"Hf36–O114": 3.54, "Hf36–O162": 3.56, "Hf40–O207": 3.28}}]}}, {"charge": "0", "formation_energy_eV": {"HSE06": 4.87, "HISS": 5.1, "r²SCAN": 4.79}, "in_HSE06": {"net_spin_moment_mu_B": 1, "atoms": [{"atom": "N226", "bonds_angstrom": {"Si154": 1.774, "Si136": 1.776, "Hf36": 2.246}, "bond_angles_degrees": [93.6, 120.1, 139.5], "iao_charge": -0.78}, {"atom": "Si136", "bonds_angstrom": {"O173": 1.607, "O88": 1.617, "O48": 1.626, "N226": 1.776}, "bond_angles_degrees": [98.7, 105.3, 108.4, 109.5, 110.1, 124.0], "iao_charge": 1.76, "iao_charge_in_the_clean_stack": 1.79}, {"atom": "O207", "bonds_angstrom": {"Hf40": 1.932, "Hf36": 2.025}, "bond_angles_degrees": [119.5], "iao_charge": -0.7, "iao_charge_in_the_clean_stack": -0.89}], "new_bonds_angstrom": {"Hf36–N226": 2.25, "Si136–N226": 1.78, "Si154–N226": 1.77}, "broken_bonds_angstrom": {"Si136–O207": 2.79}, "largest_move_of_a_host_atom_angstrom": {"within 5 Å": 0.71, "beyond": 0.64}, "hirshfeld_spins": {"N226": 0.65, "O207": 0.19}, "hyperfine_couplings_MHz": [{"atom": "O207", "isotope": "O-17", "isotropic": -81.5, "principal_values": [-147.0, -49.1, -48.3]}, {"atom": "N226", "isotope": "N-14", "isotropic": 27.7, "principal_values": [-9.3, -8.6, 100.9]}, {"atom": "Hf40", "isotope": "Hf-177", "isotropic": 47.3, "principal_values": [42.7, 42.8, 56.5]}, {"atom": "Si154", "isotope": "Si-29", "isotropic": 27.9, "principal_values": [26.0, 28.7, 29.0]}], "localised_orbitals": [{"eV": 2.67, "spin": "down", "filling": 0.0, "share_on_the_near_atoms": 0.94, "largest_shares": {"N226": 0.62, "O207": 0.17}}], "included_correction_for_periodic_images_eV": -0.01, "near_atoms_angstrom": {"N226": [0.0, 0.0, 0.0], "Si154": [1.26, -1.25, 0.01], "Si136": [-0.53, 1.39, 0.97], "Hf36": [-0.09, 0.09, -2.24], "O207": [0.96, 1.59, -1.38], "O88": [-2.13, 1.19, 0.83], "O162": [1.86, -1.0, -1.48], "O197": [2.31, -0.92, 1.15], "O173": [-0.12, 1.16, 2.51], "O206": [0.74, -2.78, 0.15], "O48": [-0.12, 2.93, 0.65], "O210": [-0.7, -1.73, -2.63], "O110": [-0.1, -1.42, 3.12], "Si144": [0.41, 0.07, 3.57], "O177": [-1.62, 1.06, -3.11], "O179": [-3.66, -0.28, -1.48], "Si151": [2.91, -0.81, 2.64], "Hf40": [2.24, 2.58, -2.44]}}, "change of HSE06's formation energy in a cell of twice the area, eV": -0.5, "higher_forms_without_the_electronic_search": {"r²SCAN": [{"eV_higher": 0.42, "net_spin_moment_mu_B": 1, "new_bonds_angstrom": {"Hf36–O88": 2.52, "Hf36–O179": 2.19, "Hf36–N226": 2.19, "Si136–N226": 1.73, "Si154–N226": 1.74}, "broken_bonds_angstrom": {"Hf36–O114": 3.42, "Hf36–O162": 3.51, "Si136–O207": 2.67}}, {"eV_higher": 0.63, "net_spin_moment_mu_B": 1, "new_bonds_angstrom": {"Hf36–N226": 2.09, "Si154–N226": 1.7}}]}}, {"charge": "−1", "formation_energy_eV": {"HSE06": 6.47, "HISS": 7.27, "r²SCAN": 5.7}, "in_HSE06": {"net_spin_moment_mu_B": 0, "atoms": [{"atom": "N226", "bonds_angstrom": {"Si154": 1.688, "Si136": 1.7, "Hf36": 2.151}, "bond_angles_degrees": [94.6, 116.6, 137.2], "iao_charge": -1.12}, {"atom": "Si136", "bonds_angstrom": {"O173": 1.625, "O88": 1.625, "O48": 1.662, "N226": 1.7}, "bond_angles_degrees": [102.2, 102.8, 106.1, 106.4, 113.0, 125.0], "iao_charge": 1.73, "iao_charge_in_the_clean_stack": 1.79}, {"atom": "O207", "bonds_angstrom": {"Hf40": 1.862, "Hf36": 1.993}, "bond_angles_degrees": [130.5], "iao_charge": -0.72, "iao_charge_in_the_clean_stack": -0.89}], "new_bonds_angstrom": {"Hf36–N226": 2.15, "Si136–N226": 1.7, "Si154–N226": 1.69}, "broken_bonds_angstrom": {"Si136–O207": 2.99}, "largest_move_of_a_host_atom_angstrom": {"within 5 Å": 0.83, "beyond": 0.67}, "localised_orbitals": [{"eV": 0.84, "spin": "both", "filling": 1.0, "share_on_the_near_atoms": 0.92, "largest_shares": {"N226": 0.59, "O207": 0.16}}], "included_correction_for_periodic_images_eV": 0.0, "near_atoms_angstrom": {"N226": [-0.13, -0.11, 0.03], "Si136": [-0.58, 1.25, 0.95], "Si154": [1.09, -1.27, 0.04], "Hf36": [-0.09, 0.15, -2.11], "O162": [1.8, -1.02, -1.45], "O207": [0.98, 1.74, -1.55], "O88": [-2.2, 1.19, 0.9], "O197": [2.22, -0.99, 1.16], "O173": [-0.17, 1.11, 2.51], "O48": [-0.16, 2.82, 0.61], "O206": [0.7, -2.86, 0.13], "O210": [-0.67, -1.67, -2.7], "O110": [-0.1, -1.47, 3.17], "Si144": [0.4, 0.05, 3.57], "O177": [-1.62, 1.1, -3.09], "Si151": [2.87, -0.83, 2.6], "O179": [-3.69, -0.26, -1.49], "Hf40": [2.31, 2.67, -2.46]}}, "change of HSE06's formation energy in a cell of twice the area, eV": -0.49}], "to_add_to_HSE06's_formation_energies_eV": {"with O from amorphous SiO₂ that is in equilibrium with the element Si": -4.29}, "charges_tried_and_not_held": {"HSE06": {"+5": "the charge or a change of bonds went elsewhere in the stack"}, "r²SCAN": {"+5": "a hole lay in the stack's own filled states, wholly or in part", "+3": "the charge or a change of bonds went elsewhere in the stack"}}, "agreement_of_the_functionals": {"formation_energies_of_one_sign": "3 of 3"}, "run_times": ["r²SCAN relaxation in our DFT code (225 atoms): 109 s on 16 vCPUs (AMD EPYC).", "search of the defect's forms with the learned potential PET-MAD, 2 runs (225 atoms): 222 to 501 s each on 16 vCPUs (AMD EPYC, Intel Xeon).", "r²SCAN single point with a search for lower states in our DFT code (225 atoms): 203 s on 16 vCPUs (AMD EPYC).", "r²SCAN rough single points on the proposed forms in our DFT code, 4 runs (225 atoms): 48 to 205 s each on 16 vCPUs (AMD EPYC, Intel Xeon, Intel Xeon 6975P-C, Intel Xeon Platinum 8488C).", "r²SCAN relaxation in our DFT code, 21 runs (225 atoms): 14 to 85 s each on one H100.", "relaxations with a learned potential, and not DFT, 6 runs (225 atoms): 6 to 14 s each on one shared H100.", "r²SCAN single point with a search for lower states in our DFT code, 3 runs (225 atoms): 15 s each on one H100.", "HSE06 relaxation in our DFT code (225 atoms): 633 s on 16 vCPUs (AMD EPYC).", "HSE06 single point with a search for lower states in our DFT code (225 atoms): 48 s on one H200.", "HSE06 relaxation in our DFT code, 10 runs (225 to 450 atoms): 21 to 128 s each on one H100.", "HSE06 single point with a search for lower states in our DFT code, 5 runs (225 atoms): 46 to 75 s each on one H100.", "HISS single point with a search for lower states in our DFT code, 3 runs (225 atoms): 65 to 66 s each on one H100.", "HISS single point with a search for lower states in our DFT code (225 atoms): 75 s on one H200.", "TASK single point with a search for lower states in our DFT code, 3 runs (225 atoms): 15 to 16 s each on one H100.", "TASK single point with a search for lower states in our DFT code (225 atoms): 191 s on 16 vCPUs (AMD EPYC)."]}